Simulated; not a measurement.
{"formula": "PaFe3B", "space_group": "Pm-3m", "property": "optical response and colour of a metal", "method": {"name": "r²SCAN", "program": "dft", "known_error": "In our tests on 21 metals, its reflectance near 633 nm missed the measured one by 4 percentage points in the median, but by 19 to 28 in copper, TiN and AuAl₂, and in an earlier test by 38 in VN."}, "notes": ["The spectrum is that of independent particles, without local fields or spin–orbit coupling. The free electrons' damping isn't calculated, but taken as 0.1 eV. The transitions between bands are smeared by 0.1 eV, and their lifetimes, which would smooth peaks and dips, are left out.", "A reflectance is a flat surface's at normal incidence, and the colour is that of its mirror reflection in daylight. They and ε are means over polarisations. The film is free-standing and has that mean ε, and the sunlight is AM1.5G. The sphere is far smaller than the wavelength, and a value for a range is a mean over photon energy. The dip is the lowest clear local minimum from 390 to 750 nm, and its place is only rough.", "These are the figures of the magnetic order that is given, and can change much with that order. The plasma energy and colour can be far off if the moments are false. Correlation, which makes the electrons of a narrow f band heavier, is left out, so the real plasma energies are probably lower. r²SCAN misplaces the f levels of Pa, so the transitions from or to them are unreliable.", "The lowest plasmon is taken as the first energy at which ε₁ rises through zero with an ε₂ under 2, or under 5 if that zero is sharp. The strongest peak of energy loss can lie far higher. Over 8 eV ε₁ often grazes zero, so the plasmon can be many eV wide, and another zero could have counted. Its energy hasn't been tested against measurement.", "The remaining notes are on the crystal's structure and ground state.", "Few compounds of Pa have been made, so a missing competing phase is likelier than usual.", "r²SCAN puts the magnetic metals Cr, Fe and Co too low in energy beside many of their compounds, so one that has been made can seem unstable, most of all where that element is among its competing phases.", "A partly filled 5f shell has several states in r²SCAN, and a calculation can end in one that is up to 0.1 eV per atom above the lowest, with another gap and another ranking of the magnetic orders. In our tests, r²SCAN's volumes for metals with moments on uranium, plutonium or americium ran from 6% too small to 15% too large.", "The ground state's moments on protactinium are the spins alone, without the orbital moments that spin–orbit coupling brings. The real moments on protactinium, and their order, may be quite different, and in many such metals they vanish.", "DFT can miss strong correlation in the 5f bands of protactinium, so the real states at the Fermi level may be quite different.", "r²SCAN can give a metal moments that are too large, or that the real one lacks, and can choose the wrong order."], "values": {"unscreened_plasma_energy_of_free_electrons_eV": 3.55, "lowest_plasmon_eV": 15.45, "interband_onset_eV": null, "reflectance_percent": {"450 nm": 55, "550 nm": 51, "633 nm": 52, "650 nm": 53}, "permittivity_at_633_nm": {"ε1": 15, "ε2": 25}, "dip_in_reflectance": {"wavelength_nm": 560, "reflectance_percent": 51}, "interband_ε2": {"0.5 eV": 3.7, "0.75 eV": 10, "1 eV": 27, "1.25 eV": 32, "1.5 eV": 27, "2 eV": 24, "3 eV": 24, "5 eV": 10}, "colour_CIELAB": {"L*": 77, "a*": 0, "b*": -2, "C*": 2}, "sunlight_absorbed_by_an_opaque_piece_percent": 47, "daylight_through_a_10_nm_film_percent": 17, "absorption_of_a_small_sphere_in_water_um2_per_um3": {"400 to 700 nm": 7.7, "700 to 1350 nm": 3.2}, "mean_interband_ε2_from_800_to_2500_nm": 21}, "structure": {"cell": {"a": 3.95}, "sites": [["Pa", "1a", 0, 0, 0], ["Fe", "3c", 0, 0.5, 0.5], ["B", "1b", 0.5, 0.5, 0.5]], "relaxed_in": "r²SCAN", "starting_structure": "a calculated one from the Open Quantum Materials Database"}, "ground_state": {"method": "r²SCAN", "program": "dft", "energy_above_hull_meV_per_atom": 127, "magnetic_order": "ferrimagnetic"}, "notes_on_the_results": {"notes": ["The mean ε₁ first rises through zero at 0.54 eV, but with an ε₂ of 12 that is too damped to count as a plasmon. The lowest zero that is sharp, or has little loss, is the plasmon at 15.45 eV.", "Up to 8 eV, the mean ε₂ of the transitions between bands has local peaks of 33 at 1.2 eV and 29 at 2.5 eV. It is already over 1 at 0.3 eV, the lowest energy that is looked at, so no onset is given. A clear window, in which it stays under 1 just above the plasmon, is looked for only where the plasmon lies under 5 eV.", "Between 0.5 and 5 eV, a small sphere of it in water absorbs with its most prominent peak at 0.53 eV, where its cross-section for each volume is 4.5 μm² per μm³ and ε is −2.3 + 13i. By 5 eV that cross-section has risen further, to 51. The sphere's plasmon needs ε₁ near −3.5 and a small ε₂."]}, "run_times": {"this_property": ["r²SCAN single point with independent-particle optics (5 atoms, 1,458 k-points, 48 empty bands, k·p interpolation between the k-points, spin-polarised): 3.8 min on 4 vCPUs (Intel Xeon)."]}}